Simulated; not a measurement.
{"reaction": "[Te(C₄H₃O₆)(OH)₄]⁻ ⇌ [Te(C₄H₂O₆)(OH)₄]²⁻ + H⁺", "what": "Loss of a proton from Te(VI) with 1 × L-tartrate, at a net charge of −1", "ligand": {"name": "L-tartrate", "as_a_neutral_molecule": "C₄H₆O₆", "SMILES_without_its_movable_protons,_and_with_its_donors_numbered": "[O-:2]C(=[O:3])[C@H]([O-:1])[C@@H]([O-:6])C([O-:4])=[O:5]"}, "about": "An equilibrium in water at 25 °C and infinite dilution, of the sort that decides what wet etches, cleans and polishes dissolve and keep in solution. A complex here has one central atom, and is given in its lowest form found, with whatever number of bound waters that has. Ions and ligands are crossed to fill series, so many of these species would really precipitate, polymerise or react further, or form too slowly to be seen, and none of that is considered.", "series": ["Loss of a proton from M(VI) with 1 × L-tartrate, at a net charge of −1", "Loss of a proton from Te(VI) with 1 × L, at a net charge of −1", "Loss of a proton from Te(VI) with n × L-tartrate, at a net charge of −1", "Loss of a proton from Te(VI) with 1 × L-tartrate, at a net charge of q"], "method": {"solvent": "There are two models of the water, both inside a continuum. The fuller one gives each solute 12 explicit outer waters, beyond any that are bound to its centre. The other has no outer waters. The continuum has no hydrogen bonds, and hydrates small or highly charged ions too weakly, so without outer waters a reaction that neutralises charge is often too favourable by many powers of ten.", "structures": "The learned potential OrbMol-v2, with a cheap continuum and corrections from DFT, searched the number of bound waters, the donors, the protons' places, the shape and the conformation. The lowest forms were then relaxed in B3LYP-D4 by PySCF, in C-PCM water with SMD's radii, with def2-SVP on H to F, def2-TZVP on heavier atoms (less the main groups' f functions), and diffuse functions on N, chalcogens and halogens. They were ranked by their free energy in ωB97M-V, the main method, less 8 kJ/mol for each bound water, which is our estimate of its gain from outer waters. The lowest was given outer waters, as were any close second and any likely form with one or two more bound waters, which may last only among outer ones. The lowest of those was then taken, by that method and the potential's vibrations, or by DFT's own where those were in doubt. It's used in every method. The model with no outer waters uses the form from which that cluster was begun, which needn't be its own lowest. Except under its clusters, a species is described below as it is with no outer waters.", "outer_waters": "The learned potential searched about 250 arrangements of the outer waters on that form, and B3LYP-D4 relaxed the whole of the likeliest cluster in which the solute keeps its protons and ligands. Its vibrations are from one-sided differences of DFT's forces, less the potential's estimate of their anharmonic error. A solute X has the chemical potential of X(H₂O)₁₂, less that of (H₂O)₁₂ at a twelfth of the liquid's concentration. One minimum so stands for the liquid's many arrangements. Bound waters may come off as it relaxes, which leaves more than 12 outer ones, and those further ones are subtracted at water's own chemical potential. The solute's conformation isn't searched again among the waters, so it may keep an inner hydrogen bond that they would really open. A free ligand, or an ion with only water's ligands, usually has the mean of two or three independent searches. Any CCSD(T) value with outer waters is ωB97M-V's, plus what CCSD(T) changes in the reaction without them, in which each proton is for this counted as H₃O⁺ less H₂O. There is none if a species has another form among the waters.", "free_energies": "All methods share the terms for nuclear motion: a rigid rotor with B3LYP-D4's unscaled harmonic vibrations, from differences of its forces, with Grimme's free-rotor entropy for modes under about 100 cm⁻¹. Small imaginary wavenumbers, which waters' nearly free turns often give, count as real. The terms include the spin's multiplicity and the symmetry number, which for a complex and its clusters is that of its donors on the nearest ideal polyhedron, halved if it's chiral and its ligand isn't. A linear complex has the whole molecule's, if that is larger. Other forms, conformers and orbital degeneracy aren't counted. Solutes are at 1 mol/L, and water is the pure liquid.", "energies": "Final energies are single points by PySCF, in the def2-TZVPD basis with density fitting, in SMD's continuum of water at 25 °C, with SMD18's radii for Br and I and at least 2 Å for each metal. Elements past Kr have def2's scalar-relativistic core potentials, and there is no other relativity, no spin–orbit coupling and no counterpoise correction. The second continuum is C-PCM, with 1.2 times the van der Waals radii (1.32 Å for H, and at least 2.4 Å for metals) and no surface tensions. The values in a vacuum are on the same structures. There most ions with two or more negative charges don't bind their last electrons, which only the basis holds in. CCSD(T) is a composite estimate of its basis limit in a vacuum, with ωB97M-V's solvation energy added: Hartree–Fock in quadruple zeta, MP2's correlation extrapolated from triple and quadruple zeta (both by PySCF), and Psi4's DLPNO-CCSD(T) less its local MP2 in triple zeta, with its normal cut-offs, but for a tight one on pairs and looser ones on triples. The bases are jun-cc-pV(n+d)Z for H, B to F and Al to Cl, cc-pwCVnZ for the d block, and aug-cc-pwCVnZ less its highest diffuse shell for the heavier p block, with core potentials from Cu on. The d block's outer cores and the heavier p block's d shells are correlated, and other cores are frozen. On 14 small reactions of ours, the local approximation was 0.014 eV (0.6% of their mean size) from canonical CCSD(T) on average, and at most 0.04 eV (3%), and bound every complex a little too weakly.", "water": "With outer waters, a water molecule's chemical potential is the step from (H₂O)₁₂ to (H₂O)₁₃, by the means of about 16 searches of each. Without them, it's that of one molecule in the continuum, at 55.34 mol/L.", "protons": "With outer waters, the proton's chemical potential is calculated, as the step from (H₂O)₁₂ to H⁺(H₂O)₁₂. Without them it isn't calculated: its hydration free energy is −1112.5 kJ/mol, which Tissandier and colleagues derived from measurements (as given by Kelly, Cramer and Truhlar, J. Phys. Chem. B 111, 408).", "properties": "Charges, spins and Wiberg's bond orders are of ωB97M-V's orbitals in SMD, in intrinsic atomic orbitals that are built on the free atoms' Hartree–Fock orbitals. The frontier levels are that calculation's too, where the lowest empty one is often a diffuse state, and the dipole is about the centre of mass.", "tests": "Of 464 species that were searched again with twice the starts, 13 came out over 14 kJ/mol lower with outer waters, which is 2.5 powers of ten in a constant, and 13 as much higher. The largest fall was 25 kJ/mol. Of 925 searches of outer waters on ions that had several, 1 ended over 25 kJ/mol above their middle one, or the lower of two. Such a stray is left out, but wouldn't be noticed in a complex with a ligand, which nearly always has only one. In 189 reactions with no outer waters, ωB97M-V/def2-QZVPPD was 2.9 kJ/mol from the main method on average (4.2% of their free energies' mean size). In 189 reactions with no outer waters, ωB97M-V by Psi4 was 0.9 kJ/mol from the main method on average (1.3% of their free energies' mean size).", "runs": "The runs below include those on rival forms, whose warnings needn't apply to the forms that are used."}, "results": [{"model": "with 12 outer waters", "equation": "[Te(C₄H₃O₆)(OH)₄]⁻ ⇌ [Te(C₄H₂O₆)(OH)₄]²⁻ + H⁺", "known_error": "Against 183 pKa values of complexes and oxoacids that were measured, or follow from measured constants, ωB97M-V's values with 12 outer waters were 1.6 powers of ten off on average (26% of their mean size), with a mean error of −0.3. The other methods' average misses were: PBE0-D3(BJ) 2.2, r²SCAN-D4 2.6, CCSD(T) 2.1 (on 81). Between like-charged cases that differ only in the ion or the ligand, the 1548 changes were off by 55% of their measured mean size, and 90% of the 1221 of a power of ten or more had the right sign. Within one oxidation state, the 563 changes were off by 80% of their measured mean size, and 85% of the 362 of a power of ten or more had the right sign. The check of ωB97M-V, whose marks were 2 powers of ten, 50% and 85%, was missed. For the 29 with this case's charges, the mean error was +0.0, with a standard deviation of 1.6. For the 2 with this ion, the mean error was −0.5. For the 9 with this ligand, the mean error was −1.7, with a standard deviation of 3.1.", "scatter": "Independent searches of one solute's outer waters scatter by about 6 kJ/mol, which here is a standard deviation of about 1.4 in the value.", "pKa": {"ωB97M-V": 0.4, "PBE0-D3(BJ)": 0.8, "r²SCAN-D4": 0.0, "CCSD(T)": 0.8}, "agreement": "The 4 methods agree in sign, and span 0.8. They share the structures and the model of the water, whose errors aren't in that spread."}, {"model": "with no outer waters", "equation": "[Te(C₄H₃O₆)(OH)₄]⁻ ⇌ [Te(C₄H₂O₆)(OH)₄]²⁻ + H⁺", "known_error": "Against 184 pKa values of complexes and oxoacids that were measured, or follow from measured constants, ωB97M-V's values with no outer waters were 3.7 powers of ten off on average (61% of their mean size), with a mean error of −1.6. The other methods' average misses were: PBE0-D3(BJ) 3.7, r²SCAN-D4 3.6, LC-ωPBE-D3(BJ) 3.8, CCSD(T) 4.3 (on 98). Between like-charged cases that differ only in the ion or the ligand, the 1583 changes were off by 91% of their measured mean size, and 87% of the 1256 of a power of ten or more had the right sign. Within one oxidation state, the 564 changes were off by 118% of their measured mean size, and 85% of the 363 of a power of ten or more had the right sign. The check of ωB97M-V, whose marks were 2 powers of ten, 50% and 85%, was missed. For the 29 with this case's charges, the mean error was +2.8, with a standard deviation of 2.9. For the 2 with this ion, the mean error was +1.6. For the 9 with this ligand, the mean error was −3.4, with a standard deviation of 1.5.", "pKa": {"ωB97M-V": 1.3, "PBE0-D3(BJ)": 4.0, "r²SCAN-D4": 2.7, "LC-ωPBE-D3(BJ)": 3.9, "CCSD(T)": 3.3}, "agreement": "The 5 methods agree in sign, and span 2.7, or 208% of ωB97M-V's value. They share the structures and the model of the water, whose errors aren't in that spread.", "in_another_continuum": {"ωB97M-V in C-PCM": 2.1}}], "free_energy's_parts_kJ_per_mol": {"ωB97M-V energy in a vacuum": 1640.4, "ωB97M-V SMD solvation": -471.7, "the protons' cited hydration": -1112.5, "B3LYP-D4 nuclear motion, with spin and symmetry": -48.7, "total with no outer waters": 7.5, "ωB97M-V change to the model with outer waters": -5.0, "total with 12 outer waters": 2.5}, "species": [{"species": "[Te(C₄H₃O₆)(OH)₄]⁻", "spin": "singlet", "coordination_number": 6, "shape": "octahedral", "opposite_each_other": ["OH and OH", "OH and alcohol O of C₄H₃O₆", "OH and alcohol O of C₄H₃O₆"], "bonds_to_the_centre": [{"donor": "alcohol O of C₄H₃O₆", "B3LYP-D4_lengths_Å": [2.009, 2.014], "ωB97M-V_bond_orders": [0.55, 0.54]}, {"donor": "OH", "B3LYP-D4_lengths_Å": [1.94, 1.95, 1.955, 2.004], "ωB97M-V_bond_orders": [0.67, 0.65, 0.64, 0.55]}], "ωB97M-V_charges_e": {"Te": 2.77, "C₄H₃O₆": -1.94, "OH, on average": -0.46}, "the_ligands'_movable_protons_are_on": {"carboxyl O": 1}, "most_positive_proton": {"on": "O", "ωB97M-V_charge_e": 0.425, "B3LYP-D4_bond_length_Å": 0.976}, "ωB97M-V_levels_eV": {"highest filled": -9.678, "lowest empty": -0.546}, "ωB97M-V_dipole_D": 16.71, "ωB97M-V_SMD_solvation_energy_kJ_per_mol": -300.0, "CCSD_T1_diagnostic": 0.0163, "B3LYP-D4_zero_point_energy_kJ_per_mol": 355.0, "symmetry_number": 2, "searched": {"relaxations by the learned potential": 792, "constitutions ranked by DFT": 78, "forms that DFT began to relax": 14}, "other_forms": [{"form": "[Te(C₄H₃O₆)(OH)₄]⁻", "spin": "singlet", "shape": "octahedral", "donors": {"alcohol O of C₄H₃O₆": 1, "carboxyl O of C₄H₃O₆": 1, "OH": 4}, "the_ligands'_movable_protons_are_on": {"alcohol O": 1}, "free_energy_above_it_with_no_outer_waters_kJ_per_mol": {"ωB97M-V": -0.6, "PBE0-D3(BJ)": 2.7, "r²SCAN-D4": 3.1, "LC-ωPBE-D3(BJ)": -0.5}}, {"form": "[TeO(C₄H₄O₆)(OH)₃]⁻", "spin": "singlet", "shape": "octahedral", "donors": {"alcohol O of C₄H₄O₆": 2, "OH": 3, "O": 1}, "the_ligands'_movable_protons_are_on": {"carboxyl O": 2}, "free_energy_above_it_with_no_outer_waters_kJ_per_mol": {"ωB97M-V": 7.6, "PBE0-D3(BJ)": 6.6, "r²SCAN-D4": 6.3, "LC-ωPBE-D3(BJ)": 7.0}}], "B3LYP-D4_harmonic_wavenumbers_cm⁻¹": "55 72 94 126 128 175 180 198 209 217 225 240 246 277 286 296 305 321 328 340 380 521 534 537 559 593 600 621 661 672 735 779 825 848 855 915 930 981 992 1040 1046 1053 1115 1245 1257 1310 1316 1340 1342 1381 1417 1613 1752 2768 3103 3112 3126 3714 3723 3726", "B3LYP-D4_atoms_Å": "Te 0.000 0.000 0.000; O 2.409 2.859 -0.050; C 3.288 1.912 -0.313; O 4.482 2.157 -0.330; C 2.798 0.481 -0.585; O 1.544 0.441 -1.215; C 2.762 -0.354 0.754; O 1.482 -0.253 1.332; C 3.194 -1.819 0.478; O 4.426 -2.017 0.411; O 2.292 -2.695 0.329; H 3.543 0.026 -1.252; H 3.485 0.085 1.457; O -0.067 1.974 0.342; O -0.045 -1.888 -0.444; O -1.241 0.241 -1.485; O -1.334 -0.162 1.420; H 1.463 2.543 0.043; H -0.399 2.167 1.238; H 0.841 -2.277 -0.116; H -1.546 1.167 -1.509; H -1.529 -1.106 1.575", "forms_compared_with_outer_waters": {"about": "Each is from its own search, and as DFT left it. Their free energies are by ωB97M-V and the learned potential's vibrations, and are unsure by about 10 kJ/mol. ", "forms": [{"form": "[Te(C₄H₃O₆)(OH)₄]⁻", "spin": "singlet", "shape": "octahedral", "donors": {"alcohol O of C₄H₃O₆": 2, "OH": 4}, "the_ligands'_movable_protons_are_on": {"carboxyl O": 1}, "free_energy_kJ_per_mol": 0}, {"form": "[Te(C₄H₃O₆)(OH)₄]⁻", "spin": "singlet", "shape": "octahedral", "donors": {"alcohol O of C₄H₃O₆": 1, "carboxyl O of C₄H₃O₆": 1, "OH": 4}, "the_ligands'_movable_protons_are_on": {"alcohol O": 1}, "free_energy_kJ_per_mol": 3}]}, "its_clusters_with_outer_waters": [{"hydrogen_bonds_given_to_the_outer_waters": 3, "hydrogen_bonds_taken_from_them": 10, "ωB97M-V_charge_on_them_e": -0.23, "B3LYP-D4_bonds_to_the_centre_Å": {"alcohol O of C₄H₃O₆": [2.02, 2.023], "OH": [1.931, 1.943, 1.957, 1.988]}, "ωB97M-V_chemical_potential_less_that_with_no_outer_waters_kJ_per_mol": -4.7}], "the_first_cluster's_B3LYP-D4_atoms_Å": "Te 0.000 0.000 0.000; O 1.907 3.068 -0.831; C 2.942 2.356 -0.466; O 4.045 2.877 -0.337; C 2.773 0.854 -0.191; O 1.754 0.277 -0.962; C 2.504 0.604 1.339; O 1.117 0.627 1.566; C 3.173 -0.709 1.821; O 4.414 -0.700 1.931; O 2.422 -1.703 2.075; H 3.729 0.382 -0.456; H 2.957 1.427 1.912; O -0.389 1.875 -0.532; O 0.416 -1.874 0.384; O -0.794 -0.688 -1.634; O -1.606 0.016 1.071; H 1.020 2.584 -0.785; H -0.967 2.398 0.113; H 1.141 -1.887 1.081; H -1.084 0.054 -2.244; H -1.693 -0.791 1.697; O 0.395 -1.661 4.083; H 1.099 -1.705 3.403; H 0.313 -0.696 4.265; O -1.444 1.454 -3.103; H -1.203 1.969 -2.307; H -2.398 1.590 -3.215; O 0.263 1.134 4.180; H -0.665 1.402 3.999; H 0.636 1.052 3.277; O -1.966 -1.903 2.766; H -1.105 -1.915 3.264; H -1.958 -2.692 2.171; O -3.881 -0.328 4.049; H -3.298 -0.980 3.598; H -4.749 -0.436 3.632; O -1.838 3.472 0.991; H -2.168 3.023 1.801; H -2.635 3.734 0.504; O -1.668 -3.716 0.723; H -0.850 -3.194 0.576; H -2.286 -3.322 0.065; O -3.086 -2.274 -1.213; H -2.319 -1.678 -1.359; H -3.762 -1.708 -0.810; O -2.253 1.736 3.112; H -1.942 1.170 2.370; H -2.959 1.182 3.517; O 3.552 -4.115 2.739; H 2.789 -4.689 2.902; H 3.158 -3.240 2.504; O 4.307 5.655 -0.713; H 3.440 5.978 -1.001; H 4.180 4.689 -0.595; O 6.018 1.439 1.172; H 5.418 1.969 0.613; H 5.452 0.686 1.460"}, {"species": "[Te(C₄H₂O₆)(OH)₄]²⁻", "spin": "singlet", "coordination_number": 6, "shape": "octahedral", "opposite_each_other": ["OH and OH", "OH and alcohol O of C₄H₂O₆", "OH and alcohol O of C₄H₂O₆"], "bonds_to_the_centre": [{"donor": "alcohol O of C₄H₂O₆", "B3LYP-D4_lengths_Å": [2.015, 2.016], "ωB97M-V_bond_orders": [0.54, 0.54]}, {"donor": "OH", "B3LYP-D4_lengths_Å": [1.949, 1.962, 1.963, 1.964], "ωB97M-V_bond_orders": [0.65, 0.62, 0.62, 0.63]}], "ωB97M-V_charges_e": {"Te": 2.77, "C₄H₂O₆": -2.74, "OH, on average": -0.51}, "most_positive_proton": {"on": "O", "ωB97M-V_charge_e": 0.416, "B3LYP-D4_bond_length_Å": 0.975}, "ωB97M-V_levels_eV": {"highest filled": -9.317, "lowest empty": -0.216}, "ωB97M-V_dipole_D": 15.45, "ωB97M-V_SMD_solvation_energy_kJ_per_mol": -771.7, "CCSD_T1_diagnostic": 0.0166, "B3LYP-D4_zero_point_energy_kJ_per_mol": 323.5, "symmetry_number": 2, "searched": {"relaxations by the learned potential": 264, "constitutions ranked by DFT": 32, "forms that DFT began to relax": 9}, "B3LYP-D4_harmonic_wavenumbers_cm⁻¹": "52 61 105 120 135 176 183 204 214 227 243 252 262 277 292 304 309 340 348 388 534 540 553 573 579 591 612 665 673 735 797 814 819 849 920 932 991 1006 1032 1047 1095 1240 1253 1315 1316 1322 1339 1409 1432 1601 1602 2852 2885 3100 3101 3728 3732", "B3LYP-D4_atoms_Å": "Te 0.000 0.000 0.000; O 0.444 0.509 3.513; C -0.668 1.115 3.480; O -1.112 1.871 4.374; C -1.572 0.942 2.233; O -1.304 -0.246 1.517; C -1.425 2.170 1.268; O -0.337 1.948 0.396; C -2.758 2.438 0.523; O -3.632 3.051 1.175; O -2.885 2.018 -0.666; H -2.614 0.899 2.579; H -1.196 3.058 1.874; O 1.520 -0.114 1.215; O 1.351 0.468 -1.344; O 0.144 -1.944 -0.223; O -1.406 -0.008 -1.371; H -1.995 0.798 -1.176; H 1.152 0.073 2.142; H 0.912 0.571 -2.208; H -0.541 -2.245 -0.848", "its_clusters_with_outer_waters": [{"hydrogen_bonds_given_to_the_outer_waters": 1, "hydrogen_bonds_taken_from_them": 9, "ωB97M-V_charge_on_them_e": -0.48, "B3LYP-D4_bonds_to_the_centre_Å": {"alcohol O of C₄H₂O₆": [2.003, 2.013], "OH": [1.945, 1.957, 1.963, 1.979]}, "ωB97M-V_chemical_potential_less_that_with_no_outer_waters_kJ_per_mol": -16.8}], "the_first_cluster's_B3LYP-D4_atoms_Å": "Te 0.000 0.000 0.000; O 1.162 0.179 3.420; C 0.093 0.821 3.612; O -0.126 1.586 4.586; C -1.059 0.672 2.590; O -0.883 -0.438 1.744; C -1.216 1.971 1.720; O -0.365 1.887 0.600; C -2.699 2.187 1.333; O -3.446 2.653 2.223; O -3.069 1.874 0.163; H -1.989 0.522 3.156; H -0.897 2.832 2.323; O 1.777 -0.016 0.833; O 0.947 0.670 -1.576; O 0.232 -1.890 -0.399; O -1.722 -0.068 -0.972; H -2.277 0.709 -0.642; H 1.637 0.008 1.827; H 0.307 0.824 -2.295; H -0.268 -2.154 -1.222; O -5.742 1.933 -0.423; H -4.776 1.920 -0.204; H -5.806 1.470 -1.271; O 0.682 -2.651 3.442; H 0.851 -1.688 3.391; H 1.103 -3.024 2.632; O 1.924 1.977 6.358; H 1.205 1.808 5.698; H 2.655 1.413 6.067; O -3.202 -2.215 0.440; H -3.017 -3.012 -0.108; H -2.723 -1.494 -0.012; O -2.433 -4.451 -1.072; H -1.957 -3.870 -1.698; H -1.751 -4.776 -0.438; O 3.820 -1.907 0.648; H 3.118 -1.218 0.616; H 4.197 -1.919 -0.245; O -1.391 5.708 4.522; H -1.761 4.793 4.617; H -1.570 6.135 5.373; O -1.887 -3.422 2.644; H -2.267 -2.850 1.940; H -1.041 -3.002 2.926; O -2.394 3.166 4.716; H -1.598 2.582 4.713; H -2.808 2.995 3.835; O -0.739 -5.306 0.974; H 0.182 -4.990 0.927; H -1.164 -4.693 1.623; O 1.679 -3.667 1.053; H 1.122 -3.053 0.522; H 2.574 -3.278 0.946; O -1.253 -2.375 -2.586; H -0.812 -2.299 -3.446; H -1.699 -1.520 -2.436"}], "run_times": ["a search by a learned potential (OrbMol-v2, with a cheap continuum), with single points by B3LYP-D4 in C-PCM water in PySCF (25 atoms): 710 s on 16 vCPUs (AMD EPYC).", "relaxation of the likeliest forms by B3LYP-D4 in C-PCM water, in PySCF (25 atoms): 805 s on 16 vCPUs (AMD EPYC).", "a search by a learned potential (OrbMol-v2, with a cheap continuum), with single points and forces by B3LYP-D4 in C-PCM water in PySCF, 3 runs (24 to 25 atoms): 547 to 752 s each on 16 vCPUs (AMD EPYC, Intel Xeon).", "relaxation of the likeliest forms by B3LYP-D4 in C-PCM water, in PySCF, 2 runs (21 to 22 atoms): 530 to 1,036 s each on 8 vCPUs (Intel Xeon).", "a search by a learned potential (OrbMol-v2, with a cheap continuum), with single points by B3LYP-D4 in C-PCM water in PySCF (3 atoms): 18 s on 8 vCPUs (AMD EPYC).", "relaxation of the likeliest forms by B3LYP-D4 in C-PCM water, in PySCF (3 atoms): 17 s on 4 vCPUs (AMD EPYC).", "vibrations by B3LYP-D4 in C-PCM water, in PySCF (3 atoms): 5 s on 4 vCPUs (AMD EPYC).", "def2-TZVPD single points in PySCF, in four functionals in SMD water, and in ωB97M-V also in C-PCM and a vacuum, 2 runs (3 to 19 atoms): 11 to 864 s each on 4 vCPUs (AMD EPYC).", "def2-TZVPD single points in PySCF, in four functionals in SMD water, and in ωB97M-V also in C-PCM and a vacuum, 11 runs (21 to 22 atoms): 593 to 986 s each on 8 vCPUs (AMD EPYC, Intel Xeon).", "vibrations by B3LYP-D4 in C-PCM water, in PySCF, 4 runs (21 to 22 atoms): 764 to 968 s each on 16 vCPUs (AMD EPYC, Intel Xeon).", "a search of outer waters by a learned potential (OrbMol-v2, with a cheap continuum), 3 runs (57 to 58 atoms): 1,370 to 1,516 s each on 32 vCPUs (AMD EPYC).", "relaxation with outer waters by B3LYP-D4 in C-PCM water, in PySCF, 3 runs (57 to 58 atoms): 690 to 1,366 s each on 32 vCPUs (AMD EPYC).", "def2-TZVPD single points in PySCF, in three functionals in SMD water, 3 runs (57 to 58 atoms): 1,317 to 1,514 s each on 32 vCPUs (AMD EPYC).", "vibrations with outer waters by B3LYP-D4 in C-PCM water, in PySCF, 6 runs (57 to 58 atoms): 1,936 to 9,686 s each on 32 vCPUs (AMD EPYC, Intel Xeon)."]}